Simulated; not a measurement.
{"formula": "Ga2O3", "space_group": "C2/m", "property": "the electronic and static permittivities, Born charges and optical vibrations at Γ", "method": {"name": "the dielectric response, starting from the crystal as relaxed in r²SCAN+D4", "program": "our DFT code", "run_in": "r²SCAN+D4", "as_run": ["Our DFT code calculated the response to a field by perturbation theory in r²SCAN, and the vibrations at Γ from displacements in r²SCAN+D4, for the relaxed crystal."], "by_quantity": ["birefringence: r²SCAN, of the electrons alone, at long wavelengths; in size", "electronic permittivity: r²SCAN", "refractive index: r²SCAN, of the electrons alone, at long wavelengths"], "in_general": "Perturbation theory gives the electronic permittivity and, except in most magnets, the Born charges. Where it can't take the ground state's functional, another stands in. Harmonic vibrations give the ions' part. Against measurements, r²SCAN's electronic permittivity was typically 5% off (HSE06's 2%), at worst 31% high or 66% low, and the top frequency 3%. Across 120 crystals, r²SCAN's static permittivity was typically 4% off below 20, and 21% above. Our DFT code gives the electrons' response and force constants. A repeat uses VASP. Our own scripts take slopes where runs give only forces or Berry phases, impose symmetry and sum rules, find the modes, and apply Gonze and Lee's formulas."}, "notes": ["Our DFT code calculated the response to a field by perturbation theory in r²SCAN, and the vibrations at Γ from displacements in r²SCAN+D4, for the relaxed crystal."], "structure": {"cell": {"a": 12.204, "b": 3.031, "c": 5.795, "beta": 103.82}, "sites": [["Ga", "4i", 0.0908, 0, 0.295], ["Ga", "4i", 0.3411, 0, 0.1858], ["O", "4i", 0.1652, 0, 0.6091], ["O", "4i", 0.1731, 0, 0.0628], ["O", "4i", 0.4963, 0, 0.7556]], "relaxed_in": "r²SCAN+D4", "starting_structure": "a measured one from the Crystallography Open Database"}, "values": {"electronic_permittivity": "3.76 (in r²SCAN)", "static_permittivity": 10.9, "refractive_index": "1.939 (in r²SCAN)", "birefringence": "0.032 (in r²SCAN)", "lowest_optical_vibration_at_Γ_in_cm⁻¹": 112, "highest_vibration_at_Γ_without_the_longitudinal_shift_in_cm⁻¹": 769, "highest_vibration_at_Γ_with_the_longitudinal_shift_in_cm⁻¹": 798}, "notes_on_the_results": {"notes": ["Electronic permittivity ε∞, with the ions held: 3.81 along b, and from 3.69 to 3.78 in the plane of a and c, with a mean of 3.76. Well below the gap and above the vibrations, the mean gives a refractive index of 1.939, and the birefringence is 0.032.", "Born charges in e, as means over directions: Ga1 +2.90 (principal values +2.64, +2.89 and +3.15), Ga2 +3.27, O1 −2.02 (principal values −2.48, −2.11 and −1.48), O2 −2.17 (principal values −2.48, −2.05 and −1.97), O3 −1.98 (principal values −2.32, −2.25 and −1.37).", "Static permittivity, with the ions free and the cell held: 10.3 along b, and from 9.89 to 12.4 in the plane of a and c, with a mean of 10.9. Of the 7.09 that the ions add to the mean, 1.91 comes from the vibration at 207 cm⁻¹ (kinetic energy 85% O and 15% Ga), 1.12 from that at 301 cm⁻¹ (92% O) and 1.06 from that at 434 cm⁻¹ (86% O and 14% Ga). The polar vibrations' mean frequency, weighted by what each adds and taken over inverse squares, is 291 cm⁻¹.", "Optical vibrations at Γ, without the longitudinal shift, run from 112 to 769 cm⁻¹, and number 27. The lowest one's kinetic energy is 90% Ga, and the highest one's 98% O. With the field that a long polar wave brings, the highest frequency in any direction is 798 cm⁻¹, and that vibration's kinetic energy is 86% O and 14% Ga."]}, "run_times": {"this_calculation": ["Our DFT code, r²SCAN+D4 finite-difference Γ-point phonons with their ground state (10 atoms, 96 k-points): 69 s on 16 vCPUs (Intel Xeon).", "Our DFT code, r²SCAN DFPT permittivity and Born charges with their ground state (10 atoms, 96 k-points, 10×10×10 k-mesh for the field's response in a reduced basis): 4.3 min on 16 vCPUs (Intel Xeon).", "Together these used 87 vCPU-minutes."]}}